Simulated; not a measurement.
{"formula": "Cs2RbNiCl6", "space_group": "Fm-3m", "property": "magnetic ground state among collinear orders", "method": {"name": "r²SCAN+U+rVV10 (U = 2.4 eV on Ni)", "program": "dft", "known_error": "On oxides and halides with a U in our tests, it told rightly whether a magnet has a net moment or is an antiferromagnet in 158 of 184, missed measured ordered moments by 0.3 μB on average, and gave an order to 10 of 11 that really have none. Its competing phases and elements may have used any of our builds. Put on one zero, their energies agreed within 0.13 meV per atom in nine of ten, but about one magnetic run in fifty ended in another state."}, "notes": ["The moments are spins alone, and a site's is that within a sphere whose radius is about 0.4 of its atom's shortest bond.", "The polarisation is averaged over about 0.1 eV."], "caution": "Some of these results are doubtful; see the notes after them.", "values": {"magnetic_order": "ferromagnetic", "kind_of_order_is_decided_in_this_method": false, "net_moment_μB_per_formula_unit": 1.0, "magnetisation_T": 0.038, "site_moments_μB": {"Ni": 1.3, "Cl": -0.04}, "spin_polarisation_at_fermi_level_percent": 100, "whole_band_gap_of_the_insulating_spin_eV": 2.88, "list_of_orders": [{"order": "parallel spins", "energy_meV_per_magnetic_atom": 0}, {"order": "spins opposed in 2/3 of the Ni–Ni pairs at 7.55 Å", "energy_meV_per_magnetic_atom": 11.2}, {"order": "spins opposed in 1/4 of the Ni–Ni pairs at 7.55 Å", "energy_meV_per_magnetic_atom": 22}, {"order": "spins opposed in half of the Ni–Ni pairs at 7.55 Å", "energy_meV_per_magnetic_atom": 52}]}, "structure": {"cell": {"a": 10.675}, "sites": [["Cs", "8c", 0.25, 0.25, 0.25], ["Rb", "4a", 0, 0, 0], ["Ni", "4b", 0.5, 0.5, 0.5], ["Cl", "24e", 0.2824, 0, 0]], "relaxed_in": "r²SCAN+U+rVV10 (U = 2.4 eV on Ni)", "starting_structure": "a calculated one from the Alexandria database"}, "ground_state": {"method": "r²SCAN+U+rVV10", "program": "dft", "energy_above_hull_meV_per_atom": 95}, "notes_on_the_results": {"notes": ["By their coarse meshes of k-points, the list's energies can be several meV off.", "The magnetic order is undecided, since the lowest states are too close to rank with confidence. One of them has opposed spins and no net moment, and the values are for another.", "This is the lowest state found from nine collinear starts. The list's distances and energies, per Ni, are from rougher runs with fewer k-points, on the structure relaxed from parallel spins. With the full k-points, and relaxed only where that promised a gain, the best other state lies 4.0 meV per Ni higher. The list leaves out the state without moments, which lies at +794.", "The electrons with a U may settle in several states, and this is the lowest that a search found in this cell.", "It is a half-metal, with its gap in the minority spin.", "The crystal comes out as a metal with its U, which suits insulators: a U favours moments, and an order of charges or orbitals that would open a gap can be missed."]}}